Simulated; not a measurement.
{"formula": "Sr2Pt3InGe4", "space_group": "P-4m2", "property": "plasma frequency and Fermi velocity", "method": {"name": "r²SCAN", "program": "The DFT code and BoltzTraP2 26.3.1", "known_error": "In our tests on 28 metals, its plasma frequencies missed the measured ones by 13% in the median and were mostly too high, most of all in the magnets Fe and FeSn, at 1.7 and 2.6 times the measured."}, "notes": ["BoltzTraP2 interpolated the bands from 252 irreducible k-points. The sums over the Fermi surface are at 300 K, without spin–orbit coupling. The plasma frequency is Drude's, unscreened. All electrons are taken to have one mean free path λ, which isn't calculated. Correlations that make electrons heavier are left out."], "structure": {"cell": {"a": 4.401, "c": 10.608}, "sites": [["Sr", "2g", 0, 0.5, 0.2586], ["Pt", "1a", 0, 0, 0], ["Pt", "2g", 0, 0.5, 0.6156], ["In", "1b", 0.5, 0.5, 0], ["Ge", "1c", 0.5, 0.5, 0.5], ["Ge", "1d", 0, 0, 0.5], ["Ge", "2g", 0, 0.5, 0.8508]], "relaxed_in": "r²SCAN", "starting_structure": "a calculated one from the Alexandria database"}, "values": {"plasma_frequency_eV": 4.8, "rms_fermi_velocity_1e5_m_per_s": 7.15, "resistivity_times_mean_free_path_1e-16_ohm_m2": 15.7, "lowest_plasma_frequency_eV": 3.77, "highest_plasma_frequency_eV": 5.23, "resistivity_times_mean_free_path_along_best_axis_1e-16_ohm_m2": 13.3, "resistivity_times_mean_free_path_along_worst_axis_1e-16_ohm_m2": 24.4}, "ground_state": {"method": "r²SCAN", "program": "dft", "energy_above_hull_meV_per_atom": 36, "magnetic_order": "none"}, "notes_on_the_results": {"notes": ["The plasma frequency is 5.23 eV in the ab plane and 3.77 along c, with a root mean square of 4.80. On their own k-mesh, these sums have 0.35 states per eV and atom at the Fermi level.", "The resistivity times λ is 13.3 × 10⁻¹⁶ Ω m² in the ab plane and 24.4 along c, with a harmonic mean of 15.7."]}, "run_times": {"this_property": ["r²SCAN single point with band energies (10 atoms, 256 k-points, bands at 50 k-points): 32 s on 4 vCPUs (AMD EPYC).", "r²SCAN single point with band energies, 4 runs (10 atoms, 256 k-points): from 14 s (bands at 105 k-points) to 35 s (bands at 320 k-points) on 16 vCPUs (AMD EPYC), summing to 97 s.", "BoltzTraP2, band interpolation and Boltzmann transport, 3 runs (10 atoms, 6 bands): from 4 s (50 irreducible k-points) to 7 s (252 irreducible k-points) on 4 vCPUs (AMD EPYC), summing to 18 s.", "Together these used 29 vCPU-minutes."]}}